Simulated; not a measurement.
{"formula": "Ag2CdSnS4", "space_group": "I-42m", "property": "Mössbauer parameters", "of": {"nucleus": "119Sn"}, "method": {"name": "r²SCAN+rVV10", "program": "dft", "known_error": "In our tests its isomer shifts missed 27 measured ones by 0.12 mm/s on average, and its splittings were typically a quarter off, and too large for tin(II)."}, "notes": ["The parameters are for atoms at rest. The splitting has the sign of eQVzz, for the excited nucleus's tabulated quadrupole moment Q of −132 mb (Stone, IAEA, INDC(NDS)-0833, 2021).", "The isomer shift is against CaSnO₃ or SnO₂, from the density at the nucleus by a straight line that is fitted to measured shifts. How well it ranks similar crystals hasn't been tested.", "Spin–orbit coupling is left out, which can move the gradients at and beside Sn. In our tests it moved some heavy elements' by next to nothing, and Bi's in Bi₂Se₃ by over half.", "The remaining notes are on the crystal's structure and ground state.", "r²SCAN+rVV10 puts Cu's and Ag's filled d levels too high, so such a compound's gap is typically 0.6 to 1.1 eV too narrow, and can close."], "caution": "The crystal's structure or ground state is in some doubt; see the notes after the results.", "values": {"sites": {"Sn": {"isomer_shift_mm_per_s": 1.41, "quadrupole_splitting_mm_per_s": -0.03, "Vzz_1e21_V_per_m2": 0.4, "asymmetry": 0, "Vzz_axis": "along c"}}}, "structure": {"cell": {"a": 5.704, "c": 11.89}, "sites": [["Ag", "4d", 0, 0.5, 0.25], ["Cd", "2a", 0, 0, 0], ["Sn", "2b", 0, 0, 0.5], ["S", "8i", 0.24, 0.24, 0.3784]], "relaxed_in": "r²SCAN+rVV10", "starting_structure": "a calculated one from the Alexandria database"}, "ground_state": {"method": "r²SCAN+rVV10", "program": "dft", "energy_above_hull_meV_per_atom": 14, "magnetic_order": "none"}, "notes_on_the_results": {"notes": ["By Löwdin's projections, Sn's valence shell holds 1.18 s and 1.96 p electrons, of which the p orbital along the axis of Vzz holds 0.64 electrons, and the two across it 0.66 each on average. These counts move charge from anions to cations, so they compare only between sites with like neighbours, and to about 0.03 electron. So small an imbalance says little about the gradient. In a few test crystals an s electron was worth about +3.6 mm/s of shift, and a p electron −0.4.", "The remaining notes are on the crystal's structure and ground state.", "Another structure of this formula, one from OQMD in space group Pc, lies 7 meV per atom below the crystal."]}, "run_times": {"this_property": ["r²SCAN+rVV10 single point with electric field gradients (8 atoms, 200 k-points): 23 s on 4 vCPUs (AMD EPYC).", "r²SCAN+rVV10 single point (8 atoms, 200 k-points): 11 s on 4 vCPUs (AMD EPYC).", "Together these used 2.3 vCPU-minutes."]}}